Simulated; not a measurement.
{"series": "on bare Mo(110): MCl₅ dissociates at its bond to Cl", "what_changes": "the central atom M", "about": "These values are gathered from the members' own records, and the series may have further members that aren't given here. A pair of members is compared in the methods that have both. The methods disagree on it if two put it in opposite orders, each by more than any stated margin, and it's otherwise too close to tell if one is within that margin. Signs are counted likewise. A percentage is null where the mean size is within the margin. Agreement between methods doesn't show that they're right.", "quantities": [{"quantity": "the largest rise on the whole way from the reactants to the products, any desorption included, in eV", "methods_and_checks": ["Plane-wave PAW DFT on slabs in the DFT code, with no zero-point terms. A learned potential proposed the structures, r²SCAN+rVV10 converged them, and any other method is a single point on those. This sort of step missed our check against measurements. Against 10 barriers from the gas to the dissociation of H₂, CH₄ and NH₃ on elemental metals, derived from experiments, r²SCAN+rVV10 was off by 0.34 eV on average (55% of their mean size), and too low in 9. Of 24 differences over 0.3 eV between those cases, r²SCAN+rVV10 had the right sign in 24, and was off by 0.26 eV (35%) on average. Most of the references are for a rigid face, where ours relaxes. That of H₂ on Ru is on the way in from the gas, where ours is a later saddle. No precursor was checked. RPBE has no dispersion term, so can put a state that dispersion binds, as it does a large adsorbed molecule, far too high. The methods' agreement is therefore also counted without it."], "members": [{"member": "Mo", "note": "No saddle was found. Its own record lists a doubt.", "r²SCAN+rVV10": 0.0}, {"member": "Ta", "note": "No saddle was found. Its own record lists a doubt.", "r²SCAN+rVV10": 0.0}, {"member": "W", "note": "No saddle was found.", "r²SCAN+rVV10": 0.0}]}, {"quantity": "the reaction energy, in eV", "methods_and_checks": ["Plane-wave PAW DFT on slabs in the DFT code, with no zero-point terms. A learned potential proposed the structures, r²SCAN+rVV10 converged them, and any other method is a single point on those. This sort of step missed our check against measurements. Against 10 barriers from the gas to the dissociation of H₂, CH₄ and NH₃ on elemental metals, derived from experiments, r²SCAN+rVV10 was off by 0.34 eV on average (55% of their mean size), and too low in 9. Of 24 differences over 0.3 eV between those cases, r²SCAN+rVV10 had the right sign in 24, and was off by 0.26 eV (35%) on average. Most of the references are for a rigid face, where ours relaxes. That of H₂ on Ru is on the way in from the gas, where ours is a later saddle. No precursor was checked. RPBE has no dispersion term, so can put a state that dispersion binds, as it does a large adsorbed molecule, far too high. The methods' agreement is therefore also counted without it."], "members": [{"member": "Mo", "note": "Its own record lists a doubt.", "r²SCAN+rVV10": -8.3, "rev-vdW-DF2": -7.68, "RPBE": -5.35}, {"member": "Ta", "note": "Its own record lists a doubt.", "r²SCAN+rVV10": -5.56, "rev-vdW-DF2": -5.06, "RPBE": -2.82}, {"member": "W", "r²SCAN+rVV10": -7.39, "rev-vdW-DF2": -6.89, "RPBE": -4.56}], "agreement": {"margin": 0.03, "all methods but RPBE": {"on_each_member's_sign": {"agree": 3, "disagree": 0}, "on_each_pair's_order": {"agree": 3, "disagree": 0}}, "all methods": {"on_each_member's_sign": {"agree": 3, "disagree": 0}, "on_each_pair's_order": {"agree": 3, "disagree": 0}}, "rev-vdW-DF2 against r²SCAN+rVV10": {"on_each_member's_sign": {"agree": 3, "disagree": 0}, "on_each_pair's_order": {"agree": 3, "disagree": 0}, "mean_difference": 0.54, "mean_absolute_difference_as_percent_of_the_mean_size": 7.6, "mean_absolute_difference_in_changes_between_members_as_percent_of_their_mean_size": 4.4}, "RPBE against r²SCAN+rVV10": {"on_each_member's_sign": {"agree": 3, "disagree": 0}, "on_each_pair's_order": {"agree": 3, "disagree": 0}, "mean_difference": 2.84, "mean_absolute_difference_as_percent_of_the_mean_size": 40.1, "mean_absolute_difference_in_changes_between_members_as_percent_of_their_mean_size": 7.7}}}]}